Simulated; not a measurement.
{"formula": "Na2ZrGe2O7", "space_group": "P-1", "property": "surface energy and band edges", "of": {"face": "(0 0 1)", "termination": "NaO, with GeO2 at 1.33 Å beneath it as cut"}, "method": {"name": "r²SCAN on a slab, with HSE06 for the band edges that are marked so", "program": "dft", "known_error": "In our tests on ten faces, ionisation energies were on average 0.4 eV off in HSE06 and 0.8 in r²SCAN, and up to 1.1 and 1.7 too low (MgO), and seven faces' affinities 0.3 and 0.4 eV off on average, and up to 0.9 and 1.2; the surface energy is untested."}, "notes": ["The band edges are the crystal's own, and leave out the face's states in the gap.", "The cut parts a slightly buckled plane of atoms, and a face that ends in the whole plane can have very different values.", "The cut breaks 21.4 Na–O (2.44 to 2.95 Å) and 5.3 Zr–O (2.15 Å) bonds per nm², for the two new faces together.", "The slab is bare and stoichiometric. A learned potential (PET-OMat) chose its cut and starting positions, from which r²SCAN relaxed it, with its middle held. A reconstruction may have been missed.", "The remaining notes are on the crystal's structure and ground state.", "The gap in r²SCAN is typically 20 to 30% too narrow, by our tests."], "structure": {"cell": {"a": 5.641, "b": 6.65, "c": 9.157, "alpha": 70.23, "beta": 89.02, "gamma": 87.21}, "sites": [["Na", "2i", 0.2255, 0.4085, 0.1192], ["Na", "2i", 0.2699, 0.1571, 0.5055], ["Zr", "2i", 0.2678, 0.8014, 0.2771], ["Ge", "2i", 0.1977, 0.5529, 0.6644], ["Ge", "2i", 0.2755, 0.8536, 0.8561], ["O", "2i", 0.0471, 0.0202, 0.7532], ["O", "2i", 0.1021, 0.504, 0.3409], ["O", "2i", 0.2149, 0.5928, 0.8493], ["O", "2i", 0.2517, 0.7906, 0.5142], ["O", "2i", 0.2793, 0.7969, 0.0545], ["O", "2i", 0.4026, 0.3504, 0.6693], ["O", "2i", 0.4461, 0.0905, 0.2301]], "relaxed_in": "r²SCAN", "starting_structure": "a calculated one from the Materials Project", "slab": {"atoms": 72, "thickness_A": 25.9, "surface_cell": {"a": 5.64, "b": 6.65, "gamma": 87.2}}}, "values": {"surface_energy_J_per_m2": 0.99, "ionisation_energy_eV": 7.11, "electron_affinity_eV": 2.56, "ionisation_energy_hse06_eV": 7.94, "electron_affinity_hse06_eV": 2.26, "gap_at_face_eV": 3.38, "filled_surface_states_above_valence_top_eV": 1.17, "tensile_surface_stress_averaged_over_directions_N_per_m": 0.0, "outer_atoms_move_out_from_slab_middle_A": {"O": -0.01, "Na": -0.19}}, "ground_state": {"method": "r²SCAN", "program": "dft", "energy_above_hull_meV_per_atom": 0, "magnetic_order": "none"}, "run_times": {"this_property": ["The learned potential PET-OMat, first guess at the structure, which DFT may not use (24 atoms): 9 s on 4 vCPUs (AMD EPYC).", "The learned potential PET-OMat, screening and relaxations of candidate slabs, 3 runs (at most 128 atoms): from 2.4 min (1 face) to 21 min (16 faces) on 16 vCPUs, summing to 31 min.", "r²SCAN relaxation in a fixed cell, 2 runs (72 atoms, 4 k-points, cell with vacuum, 6 steps): 49 to 53 s each on 4 vCPUs (AMD EPYC 9R45).", "r²SCAN relaxation in a fixed cell, 6 runs (cell with vacuum): from 32 s (48 atoms, 6 k-points, 8 steps) to 92 s (72 atoms, 6 k-points, 9 steps) on 16 vCPUs (Intel Xeon), summing to 5.9 min.", "r²SCAN single point, 4 runs: from 15 s (24 atoms, 48 k-points) to 64 s (72 atoms, 9 k-points, cell with vacuum) on 4 vCPUs, summing to 2.7 min.", "r²SCAN single point, 19 runs: from 6 s (48 atoms, 6 k-points, cell with vacuum) to 17 min (144 atoms, 30 k-points, cell with vacuum) on 16 vCPUs, summing to 44 min.", "r²SCAN single point with band energies, 4 runs (cell with vacuum): from 63 s (72 atoms, 12 k-points, bands at 22 k-points) to 3.4 min (120 atoms, 9 k-points, bands at 17 k-points) on 16 vCPUs, summing to 7.1 min.", "r²SCAN single point with band energies, 2 runs (24 atoms, bands at 1 k-point): 22 s (18 k-points) and 23 s (24 k-points) on 4 vCPUs (Intel Xeon).", "HSE06 single point, 5 runs: from 21 s (24 atoms, 18 k-points) to 3.0 min (48 atoms, 6 k-points, cell with vacuum) on 16 vCPUs, summing to 7.3 min.", "Together these used 26 vCPU-hours.", "These runs were for 7 cuts of its faces together."]}}